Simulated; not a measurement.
{"formula": "C6H14N4O2", "space_group": "C2/c", "property": "band gap", "method": {"name": "HSE06, without phonons or spin–orbit coupling, but for the values that name the coupling", "program": "dft", "known_error": "In our tests on crystals of molecules or rare-gas atoms, HSE06's gap was 2 to 4.6 eV narrower than our G₀W₀'s and 3.8 narrower than one measured band gap, though 0.3 above one edge of absorption."}, "notes": ["HSE06's band edges were sought on its k-mesh, at points where the ground state's bands lie at or near their edges, and where its own levels pointed to a narrower gap. So a place that symmetry doesn't fix is usually taken from those bands, and is only rough.", "Coordinates of k are in the reciprocal axes of the conventional cell."], "caution": "The crystal's structure or ground state is in some doubt; see the notes after the results.", "values": {"band_gap_eV": 6.69, "gap_type": "indirect", "valence_top_at": "zone-boundary point k = (1, 0, 0)", "conduction_bottom_at": "near k = (0, 0.43, 0)", "least_direct_gap_eV": 6.82, "least_direct_gap_at": "near k = (0.78, 0.17, 0.22)", "band_gap_with_spin_orbit_eV": 6.69}, "structure": {"cell": {"a": 12.161, "b": 7.361, "c": 9.122, "beta": 103.33}, "sites": [["C", "8f", 0.0206, 0.0781, 0.0538], ["C", "8f", 0.0796, 0.2227, 0.9814], ["C", "8f", 0.1624, 0.476, 0.5446], ["H", "8f", 0.022, 0.2752, 0.88], ["H", "8f", 0.0511, 0.1398, 0.4106], ["H", "8f", 0.0791, 0.0262, 0.1552], ["H", "8f", 0.1086, 0.361, 0.1937], ["H", "8f", 0.1522, 0.1627, 0.9467], ["H", "8f", 0.1938, 0.3779, 0.7594], ["H", "8f", 0.2384, 0.2379, 0.6259], ["O", "8f", 0.1732, 0.455, 0.4118], ["N", "8f", 0.1166, 0.3709, 0.086], ["N", "8f", 0.1956, 0.3483, 0.6513]], "relaxed_in": "r²SCAN+rVV10", "starting_structure": "a measured one from the Crystallography Open Database"}, "ground_state": {"method": "r²SCAN+rVV10", "program": "dft", "energy_above_hull_meV_per_atom": 60, "band_gap_eV": 5.61, "magnetic_order": "none"}, "notes_on_the_results": {"notes": ["Spin–orbit coupling doesn't change the gap in r²SCAN on this structure, and so is taken not to change HSE06's.", "The remaining notes are on the crystal's structure and ground state.", "Its volume ends 7% smaller and its cell's a ends 7% shorter than in the measured structure from which it began. The calculation leaves out thermal and zero-point expansion."]}, "run_times": {"this_property": ["HSE06 single point with band energies (52 atoms, 18 k-points, bands at 7 k-points): 22 s on 16 vCPUs (AMD EPYC).", "r²SCAN single point (52 atoms, 24 k-points): 9 s on 4 vCPUs (AMD EPYC).", "r²SCAN single point (52 atoms, 100 k-points): 15 s on 16 vCPUs (AMD EPYC).", "r²SCAN single point with band energies, 3 runs (52 atoms, 24 k-points): from 5 s (bands at 15 k-points) to 16 s (bands at 73 k-points) on 16 vCPUs (AMD EPYC), summing to 30 s.", "r²SCAN+SOC single point with band energies (52 atoms, 24 k-points, with a search for the band edges over many further k-points): 21 s on 16 vCPUs (AMD EPYC).", "Together these used 24 vCPU-minutes.", "Of these, the runs added for a study of the band edges with spin–orbit coupling (methods run: r²SCAN, r²SCAN+SOC) used 18 vCPU-minutes.", "A calculation may also rest on runs that weren't added for it."]}}